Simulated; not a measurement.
{"material": "amorphous SiO₂/largely crystalline HfO₂ with an oxide layer of Yb", "family": "dipole layers between amorphous silica and largely crystalline hafnia", "design": {"dopant": "Yb", "codopant": null, "share": 50}, "added_cations_1e14_per_cm2": {"Yb": 7.26}, "method": "Learned potentials made this structure. NEP89 quenched the two films, and PET-MAD relaxed them, and then, with every mass set to 25 u, melted the middle of the stack at 5000 K, held it at 3200 K for 4.5 ps, cooled it to 1400 K in 9 ps and then to 100 K, and relaxed it. r²SCAN in VASP at 420 eV (PAW, Γ point, dipole correction) then relaxed it for up to 12 steps, towards 0.12 eV/Å. Atoms tagged 0 stayed where the potentials put them, and those tagged 2 moved as one body. A threshold shift is the vacuum step of a blank, which is the same stack with a layer of HfO₂, less this stack's. The learned potential is poor for open 4f shells, so it melted Lu in place of Yb, and only the DFT relaxation tells the two apart. There Yb is trivalent, with its 4f electrons held in the core, so their levels are left out of the gap. Our DFT code has no PAW file of Eu, Gd or Yb with 4f in the core, so VASP calculated these cells. The undoped ones are our DFT code's.", "check_against_measurements": "This method missed its check: for six elements, differences between mean shifts were 0.32 V off, where 0.25 was allowed and predicting no change gives 0.44. That supports a large change's direction, and not its size. The other quantities are unchecked. No measured shift was compared for Yb.", "limits": "There is no silicon channel, gate metal or fixed charge, and the layer was put at the interface by hand. The potentials have no explicit long-range electrostatics. PET-MAD's energies favour large dipoles more than r²SCAN's do, so it probably exaggerates differences between layers. The slab's free faces can set its gap. The melt's height is fixed by an assumed volume for each oxide, which the added thickness mostly repeats.", "note": "This is one small glass. Its step scatters from glass to glass by 0.6 to 1.2 V, depending on the layer, so only the mean of many is a prediction. A state's shares are of its weight inside VASP's PAW spheres, and another division would give other shares.", "zero_of_the_shifts": "The blank only adds HfO₂ to HfO₂, which should shift nothing, yet its vacuum step lies 0.26 ± 0.05 V from that of the stack with no layer, for an unknown cause. So the zero of these shifts is unsure by about that much, and those from the blank were mostly more negative than the measured ones.", "threshold_shift_of_all_cells_V": {"mean": -0.272, "standard_error": 0.088, "cells": 127, "mean_from_the_stack_with_no_layer": -0.004}, "r2SCAN": {"vacuum_step_hafnia_less_silica_eV": -0.722, "slab_gap_eV": 4.368, "highest_filled_state_shares": {"Si": 0.0, "O": 0.85, "Hf": 0.06, "Yb": 0.09}, "lowest_empty_state_shares": {"Si": 0.06, "O": 0.31, "Hf": 0.14, "Yb": 0.49}, "threshold_shift_V": -1.253, "largest_force_left_eV_per_angstrom": 0.232, "dopants": {"Yb": {"effective_coordination_number": 5.05, "oxygen_bond_angstrom": 2.204, "share_of_its_oxygens_on_Si": 0.57, "share_of_its_oxygens_on_Hf": 0.47}}, "Si_O_Si_bridges": 41, "oxygens_on_one_Si": 14, "O_O_bonds": 0}, "structure_from_the_learned_potentials": {"cell_angstrom": [10.5, 10.5, 29.0], "elements": "Si Si O O O Si O Si Si O O Si O O Si O O O O O O Si O O Si Si Si Si O O O Si O O O O Si O Si O O O O O Si O O O Si O O Si O Si O O Si O O O Si O Si O O O O O Si O Si O O O O Hf O Hf O Hf O O Hf O Hf Hf O O Hf O O O Hf O Hf O Hf O O O Hf O Hf O Hf Hf O Hf O O O O O O O O O O O O Hf O O O O Hf Hf O O Hf O O O Hf Hf Hf O Hf O O Hf O O O O Yb O Yb Yb Yb O O O O O O Yb O O Yb O O Yb Yb", "tags": "01101100010001111011011010111101100111011111110010010011101000001100010021211111222212222112121221111122111221211121212122121212122221222111221111111111111111111111", "positions_angstrom": [[5.265, 9.789, 6.203], [7.59, 5.742, 9.265], [4.127, 9.623, 13.975], [4.364, 3.748, 6.608], [8.611, 5.143, 10.374], [0.496, 5.303, 13.109], [2.082, 4.79, 7.259], [4.171, 7.804, 8.217], [0.012, 1.104, 6.93], [5.088, 0.936, 11.573], [4.382, 6.175, 7.936], [0.307, 8.926, 5.939], [2.952, 1.602, 7.413], [1.513, 9.678, 14.074], [9.076, 9.36, 10.92], [6.383, 1.717, 14.52], [7.713, 6.886, 12.842], [5.263, 8.869, 7.581], [9.88, 2.866, 10.874], [9.104, 0.353, 10.312], [6.665, 4.502, 8.729], [3.962, 7.29, 11.376], [1.771, 2.933, 9.144], [0.81, 10.486, 6.042], [1.119, 0.682, 14.774], [8.231, 9.89, 6.176], [2.808, 9.526, 13.035], [6.889, 7.548, 11.644], [1.936, 4.346, 16.411], [3.252, 2.903, 11.596], [0.596, 0.721, 8.428], [5.828, 3.264, 14.723], [0.054, 6.721, 13.845], [3.448, 6.298, 5.567], [4.139, 8.991, 5.277], [2.799, 8.144, 12.167], [3.57, 1.292, 11.301], [7.491, 2.303, 9.988], [2.056, 1.378, 8.746], [3.846, 5.654, 11.599], [9.35, 8.269, 9.754], [2.608, 0.436, 12.288], [6.769, 6.807, 10.196], [4.728, 3.803, 13.485], [10.04, 4.401, 10.355], [1.908, 4.998, 13.825], [1.498, 8.148, 5.148], [10.365, 4.466, 8.735], [8.678, 1.778, 10.937], [6.758, 9.815, 5.517], [2.825, 8.132, 7.358], [6.236, 3.199, 9.58], [8.307, 6.558, 8.028], [2.994, 7.885, 5.75], [3.96, 7.825, 9.832], [2.991, 0.75, 9.872], [4.333, 4.102, 11.891], [8.932, 0.849, 6.567], [9.994, 9.186, 12.178], [9.318, 9.075, 5.249], [3.603, 5.219, 6.828], [0.397, 2.699, 6.82], [4.455, 2.186, 7.215], [5.073, 0.924, 6.378], [5.588, 3.808, 10.936], [0.48, 5.151, 11.474], [5.297, 2.321, 8.614], [10.45, 8.149, 7.357], [1.056, 3.74, 7.928], [5.342, 7.785, 12.085], [9.045, 8.014, 8.186], [8.076, 9.159, 7.608], [2.035, 5.632, 23.793], [7.726, 9.731, 14.437], [9.031, 5.632, 23.789], [9.097, 8.061, 17.942], [7.725, 9.644, 17.986], [3.889, 5.967, 19.737], [6.613, 1.557, 17.924], [7.241, 0.503, 19.654], [9.024, 2.823, 23.849], [2.03, 0.382, 23.799], [0.282, 1.674, 23.427], [0.286, 0.42, 21.843], [9.064, 3.164, 18.237], [9.037, 9.511, 22.329], [9.036, 0.384, 23.8], [0.281, 3.147, 22.04], [3.783, 6.922, 23.425], [7.272, 4.191, 18.262], [5.67, 6.936, 19.946], [5.532, 8.072, 23.852], [7.324, 5.758, 19.65], [5.528, 0.382, 23.785], [2.033, 8.397, 18.519], [7.29, 0.415, 21.843], [2.034, 4.26, 22.322], [9.051, 4.499, 20.202], [8.833, 2.392, 16.417], [0.717, 1.982, 18.61], [5.415, 3.155, 18.565], [5.53, 9.718, 19.999], [9.028, 4.258, 22.323], [7.269, 5.668, 21.843], [0.268, 5.811, 19.731], [3.905, 0.52, 19.726], [5.541, 1.763, 20.102], [5.526, 4.262, 22.326], [2.035, 2.824, 23.85], [9.107, 7.004, 19.685], [2.033, 8.074, 23.851], [0.197, 9.502, 18.231], [3.465, 9.914, 18.048], [3.52, 2.098, 18.559], [7.287, 8.393, 22.04], [9.356, 7.381, 15.964], [5.528, 5.63, 23.804], [2.018, 9.967, 20.141], [3.771, 0.413, 21.838], [4.784, 3.247, 15.95], [5.533, 9.504, 22.322], [5.525, 2.822, 23.85], [0.08, 4.491, 18.146], [3.784, 8.389, 22.032], [8.946, 9.782, 20.26], [3.778, 1.673, 23.419], [2.035, 3.51, 18.28], [3.78, 3.136, 22.024], [5.567, 4.452, 20.192], [7.282, 6.922, 23.427], [0.286, 8.393, 22.03], [0.287, 5.67, 21.838], [7.275, 3.142, 22.03], [0.084, 0.393, 19.69], [0.286, 6.926, 23.421], [2.034, 9.51, 22.324], [3.787, 5.666, 21.841], [3.557, 9.709, 15.982], [9.751, 4.396, 13.754], [8.878, 1.702, 19.589], [7.278, 1.676, 23.421], [9.038, 8.072, 23.852], [1.97, 4.452, 20.1], [2.01, 7.045, 20.039], [5.47, 9.556, 16.383], [9.658, 8.899, 14.191], [7.325, 6.978, 17.915], [6.488, 0.171, 12.96], [7.2, 0.37, 16.238], [2.767, 3.305, 14.832], [7.126, 4.214, 14.702], [0.931, 2.141, 14.089], [0.572, 6.984, 17.94], [8.219, 1.547, 12.481], [2.283, 8.176, 16.269], [2.463, 0.957, 15.685], [8.379, 5.9, 14.508], [10.111, 0.297, 15.196], [7.471, 9.095, 11.419], [1.122, 6.38, 15.915], [3.793, 7.343, 18.244], [3.892, 4.581, 18.286], [5.699, 8.336, 18.268], [9.19, 2.402, 14.342]]}, "structure_after_r2SCAN": {"cell_angstrom": [10.5, 10.5, 29.0], "elements": "Si Si O O O Si O Si Si O O Si O O Si O O O O O O Si O O Si Si Si Si O O O Si O O O O Si O Si O O O O O Si O O O Si O O Si O Si O O Si O O O Si O Si O O O O O Si O Si O O O O Hf O Hf O Hf O O Hf O Hf Hf O O Hf O O O Hf O Hf O Hf O O O Hf O Hf O Hf Hf O Hf O O O O O O O O O O O O Hf O O O O Hf Hf O O Hf O O O Hf Hf Hf O Hf O O Hf O O O O Yb O Yb Yb Yb O O O O O O Yb O O Yb O O Yb Yb", "tags": "01101100010001111011011010111101100111011111110010010011101000001100010021211111222212222112121221111122111221211121212122121212122221222111221111111111111111111111", "positions_angstrom": [[5.265, 9.789, 6.203], [7.581, 5.737, 9.247], [4.061, 9.574, 13.858], [4.364, 3.748, 6.608], [8.582, 5.116, 10.36], [0.372, 5.131, 13.084], [2.082, 4.79, 7.259], [4.171, 7.804, 8.217], [0.012, 1.104, 6.93], [5.019, 0.913, 11.544], [4.382, 6.175, 7.936], [0.307, 8.926, 5.939], [2.952, 1.602, 7.413], [1.474, 9.528, 14.009], [9.036, 9.308, 10.92], [6.162, 1.495, 14.433], [7.647, 6.788, 12.784], [5.263, 8.869, 7.581], [9.821, 2.799, 10.832], [9.066, 0.296, 10.304], [6.665, 4.502, 8.729], [3.92, 7.241, 11.349], [1.779, 2.934, 9.142], [0.81, 10.486, 6.042], [1.005, 0.525, 14.671], [8.231, 9.89, 6.176], [2.737, 9.469, 12.936], [6.837, 7.493, 11.607], [1.695, 3.993, 16.288], [3.18, 2.868, 11.571], [0.596, 0.721, 8.428], [5.699, 3.055, 14.683], [-0.084, 6.541, 13.811], [3.448, 6.298, 5.567], [4.139, 8.991, 5.277], [2.729, 8.087, 12.08], [3.503, 1.264, 11.284], [7.447, 2.275, 9.984], [2.056, 1.378, 8.746], [3.795, 5.613, 11.598], [9.341, 8.23, 9.753], [2.505, 0.4, 12.235], [6.716, 6.781, 10.152], [4.645, 3.706, 13.464], [9.99, 4.337, 10.333], [1.783, 4.82, 13.8], [1.498, 8.148, 5.148], [10.365, 4.466, 8.735], [8.615, 1.713, 10.928], [6.758, 9.815, 5.517], [2.825, 8.132, 7.358], [6.221, 3.204, 9.581], [8.307, 6.558, 8.028], [2.994, 7.885, 5.75], [3.952, 7.808, 9.819], [2.98, 0.716, 9.845], [4.271, 4.054, 11.879], [8.932, 0.849, 6.567], [9.927, 9.105, 12.194], [9.318, 9.075, 5.249], [3.603, 5.219, 6.828], [0.397, 2.699, 6.82], [4.455, 2.186, 7.215], [5.073, 0.924, 6.378], [5.534, 3.795, 10.923], [0.43, 5.051, 11.458], [5.297, 2.321, 8.614], [10.45, 8.149, 7.357], [1.056, 3.74, 7.928], [5.297, 7.751, 12.066], [9.045, 8.014, 8.186], [8.076, 9.159, 7.608], [1.684, 5.171, 23.574], [7.597, 9.573, 14.32], [8.679, 5.171, 23.57], [8.776, 7.695, 17.849], [7.381, 9.249, 17.827], [3.565, 5.567, 19.553], [6.199, 1.126, 17.784], [6.878, 0.081, 19.482], [8.672, 2.361, 23.63], [1.678, -0.08, 23.58], [-0.07, 1.212, 23.208], [-0.066, -0.041, 21.624], [8.766, 2.754, 18.142], [8.686, 9.05, 22.11], [8.684, -0.078, 23.582], [-0.07, 2.685, 21.822], [3.431, 6.46, 23.206], [6.942, 3.749, 18.108], [5.352, 6.502, 19.728], [5.181, 7.61, 23.633], [6.995, 5.324, 19.45], [5.177, -0.08, 23.566], [1.726, 8.015, 18.356], [6.939, -0.047, 21.624], [1.682, 3.798, 22.103], [8.726, 4.043, 19.993], [8.482, 1.944, 16.347], [0.334, 1.6, 18.466], [5.069, 2.758, 18.391], [5.183, 9.286, 19.8], [8.677, 3.796, 22.104], [6.917, 5.207, 21.624], [-0.044, 5.398, 19.534], [3.588, 0.119, 19.552], [5.197, 1.343, 19.946], [5.174, 3.8, 22.107], [1.684, 2.363, 23.631], [8.784, 6.549, 19.517], [1.681, 7.613, 23.632], [-0.118, 9.114, 18.034], [3.148, 9.545, 17.869], [3.165, 1.702, 18.423], [6.936, 7.931, 21.821], [9.054, 7.168, 15.853], [5.177, 5.168, 23.585], [1.679, 9.533, 19.939], [3.419, -0.049, 21.619], [4.634, 3.032, 15.902], [5.182, 9.042, 22.103], [5.174, 2.361, 23.631], [-0.246, 4.101, 17.937], [3.432, 7.927, 21.813], [8.619, 9.311, 20.037], [3.426, 1.211, 23.2], [1.698, 3.09, 18.113], [3.428, 2.675, 21.806], [5.228, 4.03, 20.002], [6.931, 6.46, 23.208], [-0.066, 7.931, 21.811], [-0.064, 5.208, 21.619], [6.924, 2.681, 21.812], [-0.268, -0.028, 19.5], [-0.066, 6.464, 23.202], [1.683, 9.049, 22.105], [3.436, 5.204, 21.622], [3.285, 9.421, 15.846], [9.628, 4.212, 13.718], [8.519, 1.243, 19.42], [6.927, 1.214, 23.202], [8.686, 7.61, 23.634], [1.593, 4.003, 19.918], [1.685, 6.627, 19.854], [5.175, 9.162, 16.228], [9.523, 8.704, 14.176], [7.036, 6.564, 17.734], [6.324, -0.011, 12.886], [6.905, 0.045, 16.13], [2.628, 3.079, 14.728], [7.039, 3.953, 14.662], [0.797, 1.973, 13.978], [0.268, 6.607, 17.783], [8.114, 1.448, 12.453], [2.009, 7.88, 16.097], [2.324, 0.789, 15.619], [8.201, 5.704, 14.44], [10.011, 0.117, 15.086], [7.421, 9.031, 11.37], [0.945, 6.044, 15.818], [3.456, 6.947, 18.064], [3.536, 4.172, 18.148], [5.389, 7.91, 18.065], [9.037, 2.191, 14.326]]}, "run_times": ["melt and quench of 2 cells with the learned potential PET-MAD, 64 runs (164 atoms): 2,050 to 5,884 s each on 4 vCPUs (AMD EPYC, Intel Xeon).", "r²SCAN relaxation in VASP, 128 runs (164 atoms): 921 to 14,231 s each on 16 vCPUs (AMD EPYC, Intel Xeon).", "HSE06 single point in VASP, 4 runs (164 atoms): 1,206 to 1,840 s each on 16 vCPUs (AMD EPYC)."]}